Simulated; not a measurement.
{"formula": "MgHfCu2", "space_group": "P4/mmm", "property": "Bader charges", "method": {"name": "r²SCAN, with Bader's analysis of the density", "program": "our DFT code", "known_error": "In our tests on over 100 crystals, our DFT code's and VASP's mean charges of an element differed by 0.01 e in the median, and by about 0.3 e at most, in perchlorates, where our DFT code's match a calculation with all the electrons."}, "notes": ["A Bader charge is not an oxidation state: in a salt it's usually smaller, and in an alloy it also counts how the atoms share the space.", "Our own script averages the atoms' charges, and gives any maximum of the density on a bond between two like atoms of a non-metal or metalloid to those atoms.", "Electrons between the atoms, as in an electride, count as an atom's unless the density has a maximum there.", "The values leave out spin–orbit coupling."], "caution": "The crystal's structure or ground state is in some doubt; see the notes after the results.", "values": {"mean_charges_e": {"Mg": 1.54, "Hf": 1.34, "Cu": -1.44}, "mean_basin_volumes_Å3": {"Mg": 6.2, "Hf": 14.9, "Cu": 21.9}}, "structure": {"cell": {"a": 3.174, "c": 6.444}, "sites": [["Mg", "1a", 0, 0, 0], ["Hf", "1b", 0, 0, 0.5], ["Cu", "2h", 0.5, 0.5, 0.2568]], "relaxed_in": "r²SCAN", "starting_structure": "a calculated one from the Open Quantum Materials Database"}, "ground_state": {"method": "r²SCAN", "program": "our DFT code", "energy_above_hull_meV_per_atom": 65, "magnetic_order": "ferromagnetic", "kind_of_order_is_decided_in_this_method": false}, "notes_on_the_results": {"notes": ["The remaining notes are on the crystal's structure and ground state.", "Another structure of this formula, one built by analogy with a form of HfCu₂Zn, in space group Fm-3m, lies 57 meV per atom below the crystal.", "The magnetic order is undecided, since a rougher run with opposed spins, which are slight within the atomic spheres, ended near or below parallel spins and wasn't followed up. DFT often gives a metal weak moments that the real one lacks, so this one's may not be real."]}, "run_times": {"this_property": ["Our DFT code, r²SCAN single point with Bader charges (4 atoms, 3,150 k-points, spin-polarised): 2.3 min on 4 vCPUs (Intel Xeon)."]}}